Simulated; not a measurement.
{"formula": "Sn2P2Se6", "space_group": "P2_1/c", "property": "orbital make-up of the electronic states", "method": {"name": "r²SCAN+rVV10, with Löwdin's projections of the states", "program": "our DFT code", "known_error": "In our tests on 61 crystals, our DFT code and VASP agreed within 0.05 eV on a centre and 1 point on a share nine times in ten, but another choice of orbitals often changes a share by 10 to 60% of itself, and typically moves a centre by 0.1 eV, or by 0.3 for an early metal's d and 0.7 for a metal's p."}, "notes": ["Our DFT code projects the states on free atoms' orbitals, made orthogonal by Löwdin's method, and our own script averages over energy, so counts and shares are approximate.", "A shell's centre is the mean energy of the middle 80% of its filled states, over all its element's atoms, and its marks are the means around their 10% and 90% points. Its count includes its share of the bonds, so a formally empty shell has one too.", "Energies are from the valence-band top, and states are counted down to −17 eV. A shell may have gaps between its marks, so its centre is a mean and needn't be a level. Weight in a distant band can pull a mark far out, and the centre too.", "The shares of the highest filled and the lowest empty state are means over any states that are degenerate with them. Those within 0.3 eV can differ, since a flatter band nearby can outweigh that state.", "The rest of the states lies in shells that aren't named, such as most elements' outer s, or in no orbital, as between the atoms.", "These states are calculated without spin–orbit coupling, which would split Se 4p and Sn 5p.", "The remaining notes are on the crystal's structure and ground state.", "The gap in r²SCAN+rVV10 is typically 20 to 30% too narrow, by our tests."], "values": {"filled_shells": {"Sn 5s": {"electrons_per_atom": 1.9, "centre_eV": -5.4, "lower_mark_eV": -8.0, "upper_mark_eV": -0.5}, "Sn 5p": {"electrons_per_atom": 1.7, "centre_eV": null, "lower_mark_eV": null, "upper_mark_eV": -1.3}, "P 3p": {"electrons_per_atom": 3.0, "centre_eV": null, "lower_mark_eV": null, "upper_mark_eV": -2.9}, "Se 4p": {"electrons_per_atom": 4.4, "centre_eV": -2.6, "lower_mark_eV": -6.4, "upper_mark_eV": -0.6}}, "shares_within_0.3_eV_of_the_valence_band_top_percent": {"Se 4p": 74, "Sn 5s": 17, "Sn 5p": 4, "P 3p": 2, "the rest": 4}, "shares_within_0.3_eV_of_the_conduction_band_bottom_percent": {"Sn 5p": 50, "Se 4p": 24, "P 3p": 7, "Sn 5s": 1, "the rest": 18}, "shares_of_the_highest_filled_state_percent": {"Se 4p": 71, "Sn 5s": 23, "Sn 5p": 1, "P 3p": 1, "the rest": 3}, "shares_of_the_lowest_empty_state_percent": {"Sn 5p": 53, "Se 4p": 22, "P 3p": 7, "the rest": 18}}, "structure": {"cell": {"a": 6.852, "b": 7.673, "c": 11.909, "beta": 124.36}, "sites": [["Sn", "4e", 0.2482, 0.128, 0.2891], ["P", "4e", 0.1224, 0.6062, 0.0673], ["Se", "4e", 0.1048, 0.1881, 0.9412], ["Se", "4e", 0.2912, 0.6985, 0.9646], ["Se", "4e", 0.3783, 0.0065, 0.7669]], "relaxed_in": "r²SCAN+rVV10", "starting_structure": "a measured one from the Crystallography Open Database"}, "ground_state": {"method": "r²SCAN+rVV10", "program": "our DFT code", "energy_above_hull_meV_per_atom": 12, "magnetic_order": "none"}, "notes_on_the_results": {"notes": ["Part of Sn 5p lies far down, among the s bands, which pull its lower mark down to −11.8 eV, and can pull its centre too, which comes out at −3.62 eV, so neither is given as a value.", "Part of P 3p lies far down, among the s bands, which pull its lower mark down to −13.3 eV, and can pull its centre too, which comes out at −6.68 eV, so neither is given as a value."]}, "run_times": {"this_property": ["Our DFT code, r²SCAN+rVV10 single point with density of states (20 atoms, 48 k-points, 384-point k-mesh for the density of states): 65 s on 16 vCPUs (AMD EPYC)."]}}